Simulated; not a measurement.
{"formula": "AgSi2BO6", "space_group": "C2/c", "property": "spin–orbit splittings at the band edges", "method": {"name": "r²SCAN with spin–orbit coupling", "program": "dft", "known_error": "In our tests on 11 semiconductors with no atom heavier than tellurium, r²SCAN's split-off energies were typically 5% under the measured ones (in Carrier and Wei, arXiv:cond-mat/0403409), while its gaps are usually too narrow, and its spin splittings have had only one test against measurement (Sakano et al., arXiv:1205.3005)."}, "notes": ["The bands, and so the gap, were made self-consistent with spin–orbit coupling, with no atom moved.", "The crystal has an inversion, which with time reversal keeps every level twofold, so no band's spins are split.", "Coordinates of k are in the reciprocal axes of the conventional cell.", "The remaining notes are on the crystal's structure and ground state.", "r²SCAN puts Cu's and Ag's filled d levels too high, so such a compound's gap is typically 0.8 to 1.5 eV too narrow, and can close."], "values": {"r²SCAN_gap_without_the_coupling_eV": 3.24, "r²SCAN_gap_with_the_coupling_eV": 3.21, "valence_top_at": "zone-boundary point k = (0, 1, 0)", "conduction_bottom_at": "Γ", "valence_spin_splitting_meV": 0, "valence_spin_splitting_coefficient_α_eV_Å": 0, "conduction_spin_splitting_meV": 0, "conduction_spin_splitting_coefficient_α_eV_Å": 0}, "structure": {"cell": {"a": 9.721, "b": 10.216, "c": 5.421, "beta": 119.3}, "sites": [["Ag", "4e", 0, 0.1242, 0.25], ["Si", "8f", 0.204, 0.4157, 0.1004], ["B", "4e", 0, 0.7824, 0.25], ["O", "8f", 0.0841, 0.2939, 0.0065], ["O", "8f", 0.1122, 0.1304, 0.7161], ["O", "8f", 0.1766, 0.4944, 0.8195]], "relaxed_in": "r²SCAN", "starting_structure": "a calculated one from the Alexandria database"}, "ground_state": {"method": "r²SCAN", "program": "dft", "energy_above_hull_meV_per_atom": 37, "magnetic_order": "none"}, "notes_on_the_results": {"notes": ["Without the coupling, neither edge is a threefold level that lies clear of the other bands, so no split-off energy is given."]}, "run_times": {"this_property": ["r²SCAN+SOC single point with band energies (20 atoms, 45 k-points, with a search for the band edges over many further k-points): 25 s on 16 vCPUs (AMD EPYC)."]}}